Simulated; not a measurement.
{"formula": "Hg3TeO6", "space_group": "Ia-3", "property": "effective masses", "method": {"name": "r²SCAN without spin–orbit coupling or phonons, as the bare bands' conductivity masses, averaged over each edge's carriers at 300 K", "program": "The DFT code and BoltzTraP2 26.3.1", "known_error": "In our tests against HSE06 with spin–orbit coupling, r²SCAN's mean masses were 8% off for the electrons of 12 semiconductors and 13% off for the holes of nine, which were mostly too light."}, "notes": ["The distance to the next band is the least at one k-point, among the states within 0.1 eV of the edge.", "Spin–orbit coupling on its heavy atoms can change the masses markedly.", "The remaining notes are on the crystal's structure and ground state.", "The gap in r²SCAN is typically 20 to 30% too narrow, by our tests."], "caution": "The crystal's structure or ground state is in some doubt; see the notes after the results.", "structure": {"cell": {"a": 13.583}, "sites": [["Hg", "48e", 0.0448, 0.1255, 0.7031], ["Te", "8a", 0, 0, 0], ["Te", "8b", 0.25, 0.25, 0.25], ["O", "48e", 0.0029, 0.004, 0.357], ["O", "48e", 0.1068, 0.2469, 0.2538]], "relaxed_in": "r²SCAN", "starting_structure": "a measured one from the Crystallography Open Database"}, "values": {"electron_mass_mₑ": 0.65, "electron_density_of_states_mass_mₑ": 0.66, "effective_density_of_conduction_states_at_300_K_per_cm3": 1.3e+19, "conduction_bottom_at": "Γ", "distance_to_the_next_conduction_band_eV": 1.34, "hole_mass_mₑ": 2.4, "hole_density_of_states_mass_mₑ": 3.6, "effective_density_of_valence_states_at_300_K_per_cm3": 1.7e+20, "valence_top_at": "Γ", "distance_to_the_next_valence_band_eV": 0.0}, "ground_state": {"method": "r²SCAN", "program": "dft", "energy_above_hull_meV_per_atom": 0, "magnetic_order": "none"}, "notes_on_the_results": {"notes": ["Two bands meet at the valence top, to within 5 meV.", "The remaining notes are on the crystal's structure and ground state.", "Learned potentials relaxed some other structures of this formula and put them higher, and DFT didn't calculate them, so one may still be lower."]}, "run_times": {"this_property": ["r²SCAN single point with band energies, 5 runs (80 atoms, 2×2×2 k-mesh): from 24 s (bands at 8 k-points) to 18 min (bands at 320 k-points) on 16 vCPUs (Intel Xeon), summing to 33 min.", "BoltzTraP2, band interpolation and Boltzmann transport (80 atoms, 13 bands, 134 irreducible k-points): 3 s on 4 vCPUs (AMD EPYC).", "Together these used 8.8 vCPU-hours."]}}